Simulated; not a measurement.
{"formula": "DyMnO3", "space_group": "Pnma", "property": "magnetic ordering temperature, exchange couplings and magnons", "method": {"name": "r²SCAN+U (U = 1.7 eV on Mn) fit to collinear orders' energies, with a classical Monte Carlo", "program": "Our DFT code and UppASD 6.0.2", "known_error": "On oxides and fluorides with a U it was mostly too low, and came within a quarter of the measured ordering temperature for 7 of 9 in our first test but only 1 of 11 in a second, where it gave 0.1 to 2 times the measured one, and it was far too high for a ferromagnetic iodide."}, "notes": ["The couplings are from the energies of collinear orders, with the relaxed crystal held. 20 runs were made, in cells of up to 40 atoms. The k-meshes have 48 to 90 points.", "The Curie–Weiss temperature is much rougher than an ordering temperature, and can have the wrong sign where couplings compete.", "A coupling's neighbours are the number of such pairs that an atom of its first site has, on average.", "With the same couplings, quantum spins S would have mean-field and Curie–Weiss temperatures (S + 1)/S times as large as these classical ones.", "With a U the couplings and magnons may still be too strong. Classical spins order too low, which can hide that in the temperature.", "The remaining notes are on the crystal's structure and ground state.", "Dy is calculated as trivalent, with its 4f electrons held in the core, so their moment and levels are left out. Its PAW file is pslibrary's, regenerated with an added f projector that was set by agreement with VASP.", "In our tests on oxides, the gap in r²SCAN with a U missed measured ones by 0.5 eV on average, and was about as often too wide as too narrow.", "r²SCAN+U can choose the wrong magnetic order, or give one to a crystal that really has none."], "caution": "Some of these results are doubtful; see the notes after them.", "structure": {"cell": {"a": 5.83, "b": 7.379, "c": 5.264}, "sites": [["Dy", "4c", 0.0841, 0.25, 0.4814], ["Mn", "4a", 0, 0, 0], ["O", "4c", 0.4609, 0.25, 0.6152], ["O", "8d", 0.1733, 0.5546, 0.7014]], "relaxed_in": "r²SCAN+U (U = 1.7 eV on Mn)", "starting_structure": "a measured one from the Crystallography Open Database"}, "values": {"curie_temperature_without_4f_moments_K": 98, "mean_field_temperature_without_4f_moments_K": 157, "curie_weiss_temperature_without_4f_moments_K": 157, "model_keeps_the_order": true, "magnon_bandwidth_meV": 42, "spin_wave_stiffness_meV_Å2": 36, "exchange_stiffness_pJ_per_m": 1.0, "mean_spins_with_what_they_induce_μB": {"Mn": 4.0}, "chief_couplings": [{"pair": "Mn–Mn", "distance_Å": 3.69, "neighbours": 2, "J_meV": 2.3}, {"pair": "Mn–Mn", "distance_Å": 3.93, "neighbours": 4, "J_meV": 9.4}, {"pair": "Mn–Mn", "distance_Å": 5.39, "neighbours": 4, "J_meV": -0.47}]}, "measured": ["The measured magnetic order of its Dy atoms is antiferromagnetic, incommensurate for Mn and commensurate for Dy, at 2.4 K, by neutron diffraction, on a single crystal (Matveeva et al., arXiv:2205.15842, 2022). The calculation holds the 4f electrons of Dy in the core, and so leaves out their moments.", "The measured magnetic order of its Mn atoms is antiferromagnetic, a cycloid of Mn moments, with Dy moments ordered too, by neutron diffraction, on a single crystal, at low temperature (Finger et al., arXiv:1412.1938, 2014).", "The measured Néel temperature of its Mn atoms is about 39 K, by heat capacity, on a single crystal (Harikrishnan et al., arXiv:0902.3803, 2009).", "A real order can be non-collinear, or repeat over a longer distance than any of the few arrangements that are calculated."], "ground_state": {"method": "r²SCAN+U", "program": "our DFT code", "energy_above_hull_meV_per_atom": 0, "magnetic_order_without_4f_moments": "ferromagnetic"}, "notes_on_the_results": {"notes": ["They are fitted to E = −Σ J e·e over pairs of unit vectors, so a positive J favours parallel spins. There are 7 couplings, out to 6.4 Å, which take in those of longer bonds. Of the couplings, 4 are too small to tell from none, and taken as none. The fit misses the energies by 1.2 meV per spin, where those energies span 44 meV per spin. So large a misfit could hide weak couplings that matter, so the results are rough. The 4f spins of Dy are left out, since those electrons are held in the core. So these results are for the other spins alone. In the real crystal the 4f spins couple to those, which can change the order, its temperature and its magnons, most where the other spins' own couplings are weak.", "All of one atom's couplings add up to: Mn +40.5 meV.", "In the model this order is stable against every small turn, so no spiral, canting or other order lies lower.", "The magnons are from linear spin-wave theory without anisotropy. Their stiffness is the geometric mean of three principal values that run from 9.6 to 76 meV Å².", "The remaining notes are on the crystal's structure and ground state.", "The gap depends on the magnetic order: on the k-points of the final runs in r²SCAN+U, an order with opposed spins at +4.0 meV per Mn has a gap about 0.9 eV wider than the given order's."]}, "run_times": {"this_property": ["Our DFT code, r²SCAN+U single point, 19 runs (spin-polarised): from 11 s (20 atoms, 90 k-points) to 62 s (40 atoms, 48 k-points) on 16 vCPUs (AMD EPYC), summing to 11 min.", "Our DFT code, r²SCAN+U single point (20 atoms, 90 k-points, spin-polarised): 36 s on 4 vCPUs (AMD EPYC).", "UppASD, classical Heisenberg Monte Carlo temperature scan with the model's ground state and spin waves (4 spins and 20 couplings per cell, supercells of some thousands of spins): 20 s on 16 vCPUs (AMD EPYC).", "Together these used 3.0 vCPU-hours."]}}